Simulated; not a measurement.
{"property": "adsorption energy", "adsorbate": "AsH3", "adsorbate_name": "arsine", "adsorbate_formula": "H3As", "surface": "amorphous SiO₂ with 4.1 OH per nm²", "series": ["Adsorption of the hydrides of Ge, As, Se and Br on amorphous SiO₂ with 4.1 OH per nm², changing the element", "Adsorption of the hydrides of group 15 on amorphous SiO₂ with 4.1 OH per nm², changing the element", "Adsorption of the compounds MH3 on amorphous SiO₂ with 4.1 OH per nm², changing the central atom M", "Adsorption of AsH3 on hydroxylated amorphous oxides, changing the oxide", "Adsorption of AsH3 on hydroxylated SiO₂, changing its form and face", "Adsorption of AsH3 on the metals, nitrides and oxides that meet in selective deposition, changing the surface", "Adsorption of AsH3 on amorphous SiO₂, changing how the surface is ended"], "definition": "The energy of the slab with one adsorbate, less those of the relaxed clean slab and the free adsorbate, so that a negative one means binding. It has no zero-point, thermal or spin–orbit term.", "method": "Plane-wave PAW DFT, with a dipole correction and Gaussian smearing of 0.01 eV, extrapolated to none. r²SCAN+rVV10 relaxed the slabs at a cutoff of 570 eV with the Γ point. rev-vdW-DF2, RPBE-D3, HSE06-D3 and ωB97M-V are self-consistent single points on those structures, at 510 eV (570 for ωB97M-V). D3 is the dftd3 library's, with zero damping for RPBE and Becke–Johnson damping for HSE06. The free adsorbate is in a box, at Γ. The DFT code's cutoffs are the middle of a smooth edge, and its single points have its search for lower electronic states. The slab's runs have no spin, and that with the adsorbate was tested for a magnetic state.", "slab": "The slab was cut from a glass that the learned potential PET-MAD-S 1.6 quenched from the melt, and that r²SCAN+rVV10 relaxed to zero stress. Its lower part is held, and the cut bonds there are capped with H or OH. That potential chose which silanols to condense, and annealed the top, and r²SCAN+rVV10 then chose among several forms. Its cell has 60 O, 29 Si and 12 H, and one adsorbate on one side, which is 0.69 per nm².", "search": "The learned potential PET-MAD with D3 proposed poses from 80 starts and 48 further moves. DFT took a few steps in 10 trials, and went on to relax 4. The search was for the whole molecule, and didn't look for its reactions, whose products may lie much lower. Starts were put in contact, so a barrier may lie between the gas and a structure here.", "known_errors": "Against 14 measured energies of small molecules on hydroxylated silica, r²SCAN+rVV10 failed our check. It missed them by 0.51 eV on average (95% of their mean), mostly binding too strongly, and changes between like cases by 0.30 eV (326%). The other methods' errors in the energies were 83% in rev-vdW-DF2, 78% in RPBE-D3, 101% in HSE06-D3 and 93% in ωB97M-V. All but one of those cases set a powder against the best site of a small patch of glass, which has deep hollows and strained Si. They leave out additions across a Si–O bond, by a rule made after the first results. On quartz, the one crystal, r²SCAN+rVV10's error was 5%. None of those adsorbates had As. In 76 adsorptions of molecules on silicon and, less often, its oxide and nitride, mostly weak ones, the mean differences from our values corrected to CCSD(T) were 8% (0.05 eV) for r²SCAN+rVV10, 10% for rev-vdW-DF2, 12% for ωB97M-V, 15% for RPBE-D3 and 17% for HSE06-D3. In 70 random cases, two searches that were at least as thorough as this one differed by over 0.05 eV in five (by up to 1.2 eV, or about 50%), and in a sixth only one of them found a minimum with the molecule whole. So a lower structure is missed in a few per cent or more. In 25 cases, 1.3 to 2 times the area moved the energy by 0.02 eV on average (1%), and 0.19 at most. In 27 cases on nine crystalline faces, a slab half as thick again moved it by 0.01 eV on average (1%) and 0.08 at most, but on rutile TiO₂(110) the thickness moved it by up to 0.3 eV (12%). ", "notes": ["This is one patch of 1.5 nm² of one glass, whose sites differ from each other and from other patches'. It has strained small rings, and hollows about 5 Å deep.", "The energies here count from a higher, metastable form."], "adsorption_energy_eV": {"r²SCAN+rVV10": -0.42, "rev-vdW-DF2": -0.4, "RPBE-D3": -0.43, "HSE06-D3": -0.54, "ωB97M-V": -0.43}, "agreement": "The 5 functionals agree on the sign. They span 0.14 eV, or 33% of r²SCAN+rVV10's value.", "in_r²SCAN+rVV10": {"geometry": {"about": "A bond here is a distance within 0.4 Å of the sum of two covalent radii, or 0.3 Å with H.", "binding": "No atom of it is within bonding distance of the surface, and it has no ordinary hydrogen bond.", "pair_that_comes_nearest_to_a_bond_ang": {"adsorbate As to surface H": 2.42}, "height_of_its_lowest_As_over_the_outermost_O_ang": -0.34, "its_most_changed_bonds_free_and_adsorbed_ang": {"As–H": [[1.516, 1.504], [1.516, 1.509], [1.516, 1.51]]}, "largest_move_in_the_slab_but_for_H_ang": {"O": 0.03}, "shortest_distance_to_its_periodic_images_ang": 10.56}, "parts_of_the_energy_eV": {"straining_the_slab": 0.02, "straining_the_adsorbate": 0.01, "joining_the_two_in_those_shapes": -0.45}, "rVV10's_term_within_the_whole_eV": -0.16, "bader_charges_e": {"net_on_the_adsorbate's_atoms": 0.06}, "dipole_of_the_free_adsorbate_debye": 0.24, "shift_of_the_vacuum_level_on_adsorption_eV": -0.03, "vibrations": {"about": "Harmonic and unscaled. The slab is fixed. Modes against the surface are rough, and those under 100 cm⁻¹ aren't listed.", "free_per_cm": [2204, 2204, 2187, 1021, 1020, 929], "adsorbed_per_cm": [2266, 2234, 2218, 1013, 1010, 912, 202, 173, 142], "change_of_zero_point_energy_on_adsorption_eV": 0.05}, "structure": {"about": "In Å, from the slab's nearest atom, with z along the outward normal.", "cell_ang": [[12.048, 0.0, 0.0], [-0.184, 12.041, 0.0], [0.0, 0.0, 28.0]], "adsorbate": ["As 1.92 -1.47 -0.02", "H 3.35 -1.02 -0.17", "H 2.20 -2.31 1.20", "H 2.07 -2.63 -0.97"], "nearest_atoms_of_the_slab": ["H 0.00 0.00 0.00", "O 2.15 -2.77 -3.66", "O -0.60 -3.75 -0.10", "O 3.15 -5.10 -2.60", "Si 2.21 -4.41 -3.73", "O 1.90 -0.12 -3.22", "O -0.74 0.63 -0.04", "Si 1.50 -1.37 -4.20", "O -1.11 -2.86 -2.46", "H -0.75 -4.27 0.68", "O 0.72 -4.94 -3.49", "Si -1.55 -3.99 -1.40"]}}, "orbital_levels_from_the_vacuum_eV": {"about": "A thin slab's edges differ from a thick crystal's, and may be those of either face. An empty level within 1.2 eV of the vacuum is left out.", "r²SCAN+rVV10": {"clean_slab_over_the_whole_zone": {"highest_filled": -8.15, "lowest_empty": -1.94}, "free_adsorbate": {"highest_filled": -7.06}, "with_the_adsorbate_on_the_mesh": {"highest_filled": -7.57, "lowest_empty": -1.91, "shares_of_those_on_the_adsorbate": [0.81, 0.05]}}, "HSE06": {"clean_slab_over_the_whole_zone": {"highest_filled": -9.09, "lowest_empty": -1.75}, "free_adsorbate": {"highest_filled": -7.54}, "with_the_adsorbate_on_the_mesh": {"highest_filled": -8.02, "lowest_empty": -1.71, "shares_of_those_on_the_adsorbate": [0.82, 0.06]}}}, "runs_below": "They are those on the slab with its adsorbate, and any that ran out of memory. The references' had like inputs, and are left out with their warnings. The first steps were stopped after six on purpose, which the DFT code can call a failure.", "run_times": ["search for poses with the learned potential PET-MAD-S 1.6.0 and D3 (105 atoms): 1,793 s on 16 vCPUs (AMD EPYC).", "r²SCAN+rVV10 first steps from several poses in the DFT code, 3 runs (105 atoms): 189 to 677 s each on 8 vCPUs (AMD EPYC, Intel Xeon).", "r²SCAN+rVV10 relaxation, 4 runs (105 atoms): 70 to 220 s each on 8 vCPUs (AMD EPYC, Intel Xeon).", "r²SCAN+rVV10 forces at displaced structures, for vibrations, in the DFT code (105 atoms): 494 s on 8 vCPUs (AMD EPYC).", "r²SCAN+rVV10 single point (105 atoms): 126 s on 8 vCPUs (AMD EPYC).", "rev-vdW-DF2 and RPBE single points (105 atoms): 31 s on 8 vCPUs (AMD EPYC).", "HSE06 single point (105 atoms): 12 s on one H200.", "ωB97M-V single point (105 atoms): 15 s on one H200."]}